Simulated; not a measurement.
{"series": "direct exchange between the top two layers, as the dopant changes (crystal: Si; face: (001)-2×1; cover: H; strain: strained by −3.0% in its plane)", "what_changes": "the dopant", "about": "These values are gathered from the members' own records, and the series may have further members that aren't given here. A pair of members is compared in the methods that have both. The methods disagree on it if two put it in opposite orders, each by more than any stated margin, and it's otherwise too close to tell if one is within that margin. Signs are counted likewise. A percentage is null where the mean size is within the margin. Agreement between methods doesn't show that they're right.", "quantities": [{"quantity": "the barrier from the lowest earlier minimum on the surface to the saddle, in eV", "methods_and_checks": [{"for": ["C", "Ge"], "about": "Plane-wave PAW DFT on slabs in the DFT code, with no zero-point terms. A learned potential proposed the structures, r²SCAN+rVV10 converged them, and any other method is a single point on those. This sort of step hasn't been checked against measurements. Where 17 of our saddles' energies from the gas were set against experiments, mostly for small molecules on silicon and metals, r²SCAN+rVV10 was off by 0.38 eV on average (70% of their mean size), and too low in 16. On the same structures the error was 0.30 eV (55%) in rev-vdW-DF2, 0.28 eV (51%) in RPBE. RPBE has no dispersion term, so can put a state that dispersion binds, as it does a large adsorbed molecule, far too high. The methods' agreement is therefore also counted without it. A value “on a cluster” is a hybrid's on the slab, corrected to the named method on a cluster that is cut from it, and so isn't independent of that hybrid's."}, {"for": ["Sn"], "about": "Plane-wave PAW DFT on slabs in the DFT code, with no zero-point terms. A learned potential proposed the structures, r²SCAN+rVV10 converged them, and any other method is a single point on those. This sort of step hasn't been checked against measurements. Where 17 of our saddles' energies from the gas were set against experiments, mostly for small molecules on silicon and metals, r²SCAN+rVV10 was off by 0.38 eV on average (70% of their mean size), and too low in 16. On the same structures the error was 0.30 eV (55%) in rev-vdW-DF2, 0.28 eV (51%) in RPBE. RPBE has no dispersion term, so can put a state that dispersion binds, as it does a large adsorbed molecule, far too high. The methods' agreement is therefore also counted without it."}], "members": [{"member": "C", "r²SCAN+rVV10": 3.26, "HSE06-D3(BJ)": 3.23, "rev-vdW-DF2": 3.02, "RPBE": 3.03, "ωB97M-V on a cluster": 3.4}, {"member": "Ge", "r²SCAN+rVV10": 3.37, "HSE06-D3(BJ)": 3.41, "rev-vdW-DF2": 3.0, "RPBE": 2.98, "ωB97M-V on a cluster": 3.59}, {"member": "Sn", "r²SCAN+rVV10": 2.46, "HSE06-D3(BJ)": 2.52, "rev-vdW-DF2": 2.12, "RPBE": 2.15}], "agreement": {"margin": 0.03, "all methods but RPBE and ωB97M-V on a cluster": {"on_each_member's_sign": {"agree": 3, "disagree": 0}, "on_each_pair's_order": {"agree": 2, "disagree": 0, "too_close_to_tell": 1}}, "all methods": {"on_each_member's_sign": {"agree": 3, "disagree": 0}, "on_each_pair's_order": {"agree": 2, "disagree": 1}}, "HSE06-D3(BJ) against r²SCAN+rVV10": {"on_each_member's_sign": {"agree": 3, "disagree": 0}, "on_each_pair's_order": {"agree": 3, "disagree": 0}, "mean_difference": 0.0233, "mean_absolute_difference_as_percent_of_the_mean_size": 1.4, "mean_absolute_difference_in_changes_between_members_as_percent_of_their_mean_size": 9.9}, "rev-vdW-DF2 against r²SCAN+rVV10": {"on_each_member's_sign": {"agree": 3, "disagree": 0}, "on_each_pair's_order": {"agree": 2, "disagree": 0, "too_close_to_tell": 1}, "mean_difference": -0.317, "mean_absolute_difference_as_percent_of_the_mean_size": 10.5, "mean_absolute_difference_in_changes_between_members_as_percent_of_their_mean_size": 14.3}, "RPBE against r²SCAN+rVV10": {"on_each_member's_sign": {"agree": 3, "disagree": 0}, "on_each_pair's_order": {"agree": 2, "disagree": 1}, "mean_difference": -0.31, "mean_absolute_difference_as_percent_of_the_mean_size": 10.2, "mean_absolute_difference_in_changes_between_members_as_percent_of_their_mean_size": 17.6}, "ωB97M-V on a cluster against r²SCAN+rVV10": {"on_each_member's_sign": {"agree": 2, "disagree": 0}, "on_each_pair's_order": {"agree": 1, "disagree": 0}, "mean_difference": 0.18, "mean_absolute_difference_as_percent_of_the_mean_size": 5.4, "mean_absolute_difference_in_changes_between_members_as_percent_of_their_mean_size": 72.7}}}, {"quantity": "the largest rise on the whole way from the reactants to the products, any desorption included, in eV", "methods_and_checks": [{"for": ["C", "Ge"], "about": "Plane-wave PAW DFT on slabs in the DFT code, with no zero-point terms. A learned potential proposed the structures, r²SCAN+rVV10 converged them, and any other method is a single point on those. This sort of step hasn't been checked against measurements. Where 17 of our saddles' energies from the gas were set against experiments, mostly for small molecules on silicon and metals, r²SCAN+rVV10 was off by 0.38 eV on average (70% of their mean size), and too low in 16. On the same structures the error was 0.30 eV (55%) in rev-vdW-DF2, 0.28 eV (51%) in RPBE. RPBE has no dispersion term, so can put a state that dispersion binds, as it does a large adsorbed molecule, far too high. The methods' agreement is therefore also counted without it. A value “on a cluster” is a hybrid's on the slab, corrected to the named method on a cluster that is cut from it, and so isn't independent of that hybrid's."}, {"for": ["Sn"], "about": "Plane-wave PAW DFT on slabs in the DFT code, with no zero-point terms. A learned potential proposed the structures, r²SCAN+rVV10 converged them, and any other method is a single point on those. This sort of step hasn't been checked against measurements. Where 17 of our saddles' energies from the gas were set against experiments, mostly for small molecules on silicon and metals, r²SCAN+rVV10 was off by 0.38 eV on average (70% of their mean size), and too low in 16. On the same structures the error was 0.30 eV (55%) in rev-vdW-DF2, 0.28 eV (51%) in RPBE. RPBE has no dispersion term, so can put a state that dispersion binds, as it does a large adsorbed molecule, far too high. The methods' agreement is therefore also counted without it."}], "members": [{"member": "C", "r²SCAN+rVV10": 3.26, "HSE06-D3(BJ)": 3.23, "rev-vdW-DF2": 3.02, "RPBE": 3.03, "ωB97M-V on a cluster": 3.4}, {"member": "Ge", "r²SCAN+rVV10": 3.37, "HSE06-D3(BJ)": 3.41, "rev-vdW-DF2": 3.0, "RPBE": 2.98, "ωB97M-V on a cluster": 3.59}, {"member": "Sn", "r²SCAN+rVV10": 2.46, "HSE06-D3(BJ)": 2.52, "rev-vdW-DF2": 2.12, "RPBE": 2.15}], "agreement": {"margin": 0.03, "all methods but RPBE and ωB97M-V on a cluster": {"on_each_member's_sign": {"agree": 3, "disagree": 0}, "on_each_pair's_order": {"agree": 2, "disagree": 0, "too_close_to_tell": 1}}, "all methods": {"on_each_member's_sign": {"agree": 3, "disagree": 0}, "on_each_pair's_order": {"agree": 2, "disagree": 1}}, "HSE06-D3(BJ) against r²SCAN+rVV10": {"on_each_member's_sign": {"agree": 3, "disagree": 0}, "on_each_pair's_order": {"agree": 3, "disagree": 0}, "mean_difference": 0.0233, "mean_absolute_difference_as_percent_of_the_mean_size": 1.4, "mean_absolute_difference_in_changes_between_members_as_percent_of_their_mean_size": 9.9}, "rev-vdW-DF2 against r²SCAN+rVV10": {"on_each_member's_sign": {"agree": 3, "disagree": 0}, "on_each_pair's_order": {"agree": 2, "disagree": 0, "too_close_to_tell": 1}, "mean_difference": -0.317, "mean_absolute_difference_as_percent_of_the_mean_size": 10.5, "mean_absolute_difference_in_changes_between_members_as_percent_of_their_mean_size": 14.3}, "RPBE against r²SCAN+rVV10": {"on_each_member's_sign": {"agree": 3, "disagree": 0}, "on_each_pair's_order": {"agree": 2, "disagree": 1}, "mean_difference": -0.31, "mean_absolute_difference_as_percent_of_the_mean_size": 10.2, "mean_absolute_difference_in_changes_between_members_as_percent_of_their_mean_size": 17.6}, "ωB97M-V on a cluster against r²SCAN+rVV10": {"on_each_member's_sign": {"agree": 2, "disagree": 0}, "on_each_pair's_order": {"agree": 1, "disagree": 0}, "mean_difference": 0.18, "mean_absolute_difference_as_percent_of_the_mean_size": 5.4, "mean_absolute_difference_in_changes_between_members_as_percent_of_their_mean_size": 72.7}}}, {"quantity": "the reaction energy, in eV", "methods_and_checks": [{"for": ["C", "Ge"], "about": "Plane-wave PAW DFT on slabs in the DFT code, with no zero-point terms. A learned potential proposed the structures, r²SCAN+rVV10 converged them, and any other method is a single point on those. This sort of step hasn't been checked against measurements. Where 17 of our saddles' energies from the gas were set against experiments, mostly for small molecules on silicon and metals, r²SCAN+rVV10 was off by 0.38 eV on average (70% of their mean size), and too low in 16. On the same structures the error was 0.30 eV (55%) in rev-vdW-DF2, 0.28 eV (51%) in RPBE. RPBE has no dispersion term, so can put a state that dispersion binds, as it does a large adsorbed molecule, far too high. The methods' agreement is therefore also counted without it. A value “on a cluster” is a hybrid's on the slab, corrected to the named method on a cluster that is cut from it, and so isn't independent of that hybrid's."}, {"for": ["Sn"], "about": "Plane-wave PAW DFT on slabs in the DFT code, with no zero-point terms. A learned potential proposed the structures, r²SCAN+rVV10 converged them, and any other method is a single point on those. This sort of step hasn't been checked against measurements. Where 17 of our saddles' energies from the gas were set against experiments, mostly for small molecules on silicon and metals, r²SCAN+rVV10 was off by 0.38 eV on average (70% of their mean size), and too low in 16. On the same structures the error was 0.30 eV (55%) in rev-vdW-DF2, 0.28 eV (51%) in RPBE. RPBE has no dispersion term, so can put a state that dispersion binds, as it does a large adsorbed molecule, far too high. The methods' agreement is therefore also counted without it."}], "members": [{"member": "C", "r²SCAN+rVV10": -0.19, "HSE06-D3(BJ)": -0.24, "rev-vdW-DF2": -0.14, "RPBE": -0.22, "ωB97M-V on a cluster": -0.12}, {"member": "Ge", "r²SCAN+rVV10": 0.09, "HSE06-D3(BJ)": 0.08, "rev-vdW-DF2": 0.08, "RPBE": 0.06, "ωB97M-V on a cluster": 0.12}, {"member": "Sn", "r²SCAN+rVV10": -0.08, "HSE06-D3(BJ)": -0.07, "rev-vdW-DF2": -0.09, "RPBE": -0.12}], "agreement": {"margin": 0.03, "all methods but RPBE and ωB97M-V on a cluster": {"on_each_member's_sign": {"agree": 3, "disagree": 0}, "on_each_pair's_order": {"agree": 3, "disagree": 0}}, "all methods": {"on_each_member's_sign": {"agree": 3, "disagree": 0}, "on_each_pair's_order": {"agree": 3, "disagree": 0}}, "HSE06-D3(BJ) against r²SCAN+rVV10": {"on_each_member's_sign": {"agree": 3, "disagree": 0}, "on_each_pair's_order": {"agree": 3, "disagree": 0}, "mean_difference": -0.0167, "mean_absolute_difference_as_percent_of_the_mean_size": 19.4, "mean_absolute_difference_in_changes_between_members_as_percent_of_their_mean_size": 21.4}, "rev-vdW-DF2 against r²SCAN+rVV10": {"on_each_member's_sign": {"agree": 3, "disagree": 0}, "on_each_pair's_order": {"agree": 3, "disagree": 0}, "mean_difference": 0.01, "mean_absolute_difference_as_percent_of_the_mean_size": 19.4, "mean_absolute_difference_in_changes_between_members_as_percent_of_their_mean_size": 21.4}, "RPBE against r²SCAN+rVV10": {"on_each_member's_sign": {"agree": 3, "disagree": 0}, "on_each_pair's_order": {"agree": 3, "disagree": 0}, "mean_difference": -0.0333, "mean_absolute_difference_as_percent_of_the_mean_size": 27.8, "mean_absolute_difference_in_changes_between_members_as_percent_of_their_mean_size": 3.6}, "ωB97M-V on a cluster against r²SCAN+rVV10": {"on_each_member's_sign": {"agree": 2, "disagree": 0}, "on_each_pair's_order": {"agree": 1, "disagree": 0}, "mean_difference": 0.05, "mean_absolute_difference_as_percent_of_the_mean_size": 35.7, "mean_absolute_difference_in_changes_between_members_as_percent_of_their_mean_size": 14.3}}}]}